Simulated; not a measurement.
{"material": "amorphous Sb₁₇Se₈₃", "family": "selector and phase-change alloys", "design": {"base": "Se", "second": "Sb", "second_percent": 17, "third": null, "third_percent": 0, "fourth": null, "fourth_percent": 0}, "nominal_atomic_percent": {"Sb": 17.0, "Se": 83.0}, "method": "One cell of this glass, which learned potentials quenched from the melt and DFT then relaxed. One cell's values scatter about the glass's. The melts were cooled under a load, which was chosen to bring six trial glasses near their measured densities. So fast a quench leaves more disorder than a real glass has, and the composition may really crystallise or unmix. VASP then calculated the cells in r²SCAN+rVV10 at one k-point, without spin. A cell counts as relaxed if no force is over 0.15 eV/Å. A learned potential proposes how the ions follow a strain or a field, and directions in which it slides are pinned. That can leave one cell's modulus a fifth too high. The moduli are Voigt's averages, an upper bound. Neighbours are counted within 0.4 Å of the sum of their covalent radii but not across four-membered rings, and their means are over the atoms. The mean bond length averages each kind of bond's median. The formation energy is from the elements' crystals and molecules, whose runs had their own cutoff and k-meshes, with no correction. The electrons' responses are plain r²SCAN's. The spectrum is of independent electrons on a finer mesh, with the empty bands raised by HSE06's shift. Tauc's line is fitted where α is 100,000 to 400,000 per cm. The index is at 1550 nm, from that spectrum alone. The index leaves out the defects' absorption, below the Tauc gap or under 0.25 eV in r²SCAN. A nearly gapless cell's index can be a fifth from the others'.", "check_against_measurements": {"summary": "Against measurements on chalcogenide films and glasses, this method's mean error, and its root-mean-square error in a change, were: density 3% low and 4% (32 cases, and 1 with no value); Young's modulus 14% low and 20% (32 cases); index 7% high and 11% (18 cases); dielectric constant κ 4% high and 24% (8 cases, and 2 with no value); Tauc gap 22% low and 29% (27 cases). Over amorphous materials of all sorts, they were 1% high and 2% for 50 bond lengths, and 1% high and 13% for 53 coordination numbers. Between like materials the Tauc gap did no better than predicting no change. There were too few cases to judge dielectric constant κ. No formation energy or thermal conductivity was compared.", "properties": {"density": {"bar": "met", "least_change_taken_as_resolved": "10%"}, "Young's modulus": {"bar": "missed, with an error in a change of 20%, against a bar of 13% and 44% for predicting no change", "least_change_taken_as_resolved": "22%"}, "refractive index": {"bar": "missed, with an error in a change of 11%, against a bar of 3.5% and 22% for predicting no change", "least_change_taken_as_resolved": "13%"}, "mean bond length": {"bar": "missed, with an error in a change of 2.7% among films, against a bar of 2% and 22% for predicting no change", "least_change_taken_as_resolved": "4%"}, "mean coordination number": {"bar": "missed, with an error in a change of 13% (15% among films), against a bar of 10% and 69% for predicting no change", "least_change_taken_as_resolved": "17%"}}, "failed": {"Tauc gap, between like materials": "an error in a change of 29%, against a bar of 9% and 24% for predicting no change"}}, "atoms_in_the_cell": {"Sb": 18, "Se": 85}, "density_g_per_cm3": 4.76, "youngs_modulus_gpa": 16.867, "mean_bond_length_angstrom": 2.529, "formation_energy_ev_per_atom": -0.016, "bulk_modulus_gpa": 13.37, "shear_modulus_gpa": 6.539, "failures": [], "structure_from_the_learned_potential": {"cubic_cell_side_angstrom": 14.447, "positions_angstrom": {"Sb": [[5.625, 11.883, 6.665], [5.132, 4.33, 0.757], [5.713, 0.116, 4.615], [7.652, 8.936, 9.996], [9.078, 13.316, 10.911], [11.848, 10.887, 11.792], [8.184, 0.166, 7.244], [13.16, 5.037, 8.468], [6.384, 3.755, 4.454], [13.499, 9.901, 4.772], [13.44, 8.879, 8.483], [9.984, 6.29, 9.797], [13.513, 6.558, 3.162], [5.897, 7.192, 6.739], [2.055, 9.259, 11.836], [11.296, 1.338, 8.925], [10.103, 7.967, 6.393], [11.141, 11.934, 7.536]], "Se": [[11.961, 8.616, 13.184], [13.513, 11.865, 2.986], [8.41, 12.273, 8.528], [6.524, 3.644, 11.853], [10.722, 7.745, 2.686], [6.977, 5.185, 2.39], [1.042, 13.285, 10.705], [11.924, 13.293, 9.818], [12.576, 0.906, 3.659], [1.196, 5.153, 2.246], [9.24, 10.941, 12.133], [2.128, 0.172, 7.166], [14.02, 3.222, 10.253], [12.287, 4.361, 4.4], [3.782, 2.826, 2.433], [2.196, 7.85, 4.959], [4.111, 12.553, 0.863], [13.836, 11.245, 7.0], [12.501, 12.609, 13.827], [2.854, 11.454, 7.876], [4.24, 7.78, 1.769], [6.596, 0.535, 2.027], [8.979, 13.649, 0.365], [3.479, 9.108, 8.26], [7.586, 9.141, 2.75], [1.887, 10.102, 4.568], [3.149, 12.447, 10.016], [3.161, 4.749, 3.642], [12.599, 9.616, 0.801], [1.643, 14.107, 3.62], [14.157, 2.656, 7.025], [5.64, 6.957, 12.809], [5.288, 9.541, 2.914], [9.918, 4.303, 1.358], [7.71, 12.888, 5.105], [6.118, 3.13, 8.535], [6.574, 2.543, 13.92], [5.958, 11.593, 12.379], [5.335, 14.313, 7.58], [2.337, 11.009, 1.092], [8.573, 2.345, 4.719], [3.069, 0.179, 0.605], [14.224, 0.26, 6.932], [8.24, 9.997, 0.65], [7.56, 5.153, 6.306], [9.598, 5.025, 12.06], [6.503, 13.68, 11.561], [10.645, 4.399, 8.121], [13.271, 5.652, 0.671], [2.411, 3.949, 8.998], [0.015, 3.601, 4.885], [7.491, 9.135, 6.38], [0.005, 0.802, 2.321], [2.296, 5.565, 12.52], [10.971, 14.246, 13.405], [7.788, 7.847, 12.428], [11.628, 13.142, 3.446], [12.824, 7.285, 6.376], [10.627, 10.151, 5.087], [1.256, 11.139, 13.457], [4.112, 4.188, 7.48], [2.623, 1.226, 5.102], [5.432, 10.219, 10.538], [0.136, 10.454, 10.571], [0.105, 8.607, 1.482], [1.831, 7.758, 7.314], [13.046, 3.501, 12.399], [0.588, 7.202, 12.533], [9.632, 11.766, 1.497], [10.887, 0.358, 6.546], [1.716, 1.018, 11.433], [11.024, 9.694, 9.054], [3.311, 5.685, 10.454], [12.509, 6.748, 10.384], [10.806, 3.008, 11.927], [9.984, 6.494, 0.73], [4.402, 8.589, 13.997], [8.811, 1.052, 2.683], [5.18, 2.227, 10.44], [6.337, 6.8, 9.273], [12.244, 3.593, 0.921], [9.655, 6.371, 4.321], [8.798, 1.501, 9.698], [3.593, 0.724, 12.784], [4.283, 12.398, 4.45]]}}, "structure_relaxed_by_dft": {"cubic_cell_side_angstrom": 14.591, "positions_angstrom": {"Sb": [[5.849, 12.008, 6.807], [4.991, 4.35, 0.708], [5.948, 0.048, 4.632], [7.732, 8.968, 10.033], [9.067, 13.555, 11.158], [11.986, 10.998, 11.675], [8.217, 0.252, 7.484], [13.408, 5.162, 8.718], [6.498, 3.781, 4.518], [13.483, 9.916, 4.801], [13.604, 8.854, 8.517], [9.87, 5.826, 9.839], [13.907, 6.838, 3.074], [5.966, 7.294, 6.642], [1.8, 9.293, 11.912], [11.344, 1.461, 9.261], [10.137, 8.105, 6.433], [11.31, 12.139, 7.803]], "Se": [[12.04, 8.637, 13.096], [13.539, 11.885, 3.067], [8.628, 12.496, 8.736], [5.541, 4.026, 12.024], [10.937, 7.793, 2.786], [6.913, 5.303, 2.362], [1.122, 13.574, 10.92], [12.214, 13.251, 10.061], [12.876, 0.709, 4.029], [1.18, 5.108, 2.154], [9.377, 11.074, 12.123], [2.333, 0.457, 7.35], [14.183, 3.244, 10.434], [12.398, 4.315, 4.289], [3.849, 2.805, 2.49], [2.272, 8.103, 4.872], [4.065, 12.605, 0.887], [14.01, 11.096, 7.093], [12.758, 12.618, 13.763], [2.874, 11.732, 7.931], [4.436, 7.999, 1.631], [6.695, 0.294, 2.065], [9.198, 13.774, 0.249], [3.464, 9.386, 8.205], [7.781, 9.263, 2.626], [1.739, 10.3, 4.43], [3.134, 12.561, 10.154], [3.471, 5.008, 3.331], [12.553, 9.526, 0.609], [1.784, 14.181, 3.832], [14.276, 2.733, 7.092], [5.52, 7.143, 12.76], [5.477, 9.75, 2.775], [9.36, 4.582, 1.645], [7.946, 13.02, 5.322], [6.296, 3.238, 8.653], [6.707, 3.026, 13.838], [6.087, 11.591, 12.461], [5.564, 14.361, 7.886], [2.239, 11.122, 1.096], [8.712, 2.397, 4.612], [3.137, 0.17, 0.701], [0.002, 0.403, 7.207], [8.497, 10.048, 0.537], [7.672, 5.247, 6.33], [9.545, 4.744, 12.183], [6.494, 13.76, 11.742], [11.016, 4.086, 8.17], [13.311, 5.225, 0.949], [2.548, 3.957, 8.933], [0.009, 3.668, 4.915], [7.555, 9.235, 6.223], [0.124, 0.717, 2.59], [2.239, 5.654, 12.444], [11.264, 14.294, 13.489], [7.762, 7.775, 12.422], [11.718, 13.304, 3.431], [12.824, 7.243, 6.491], [10.724, 10.297, 5.196], [1.15, 11.19, 13.607], [4.274, 4.236, 7.471], [2.799, 1.28, 5.169], [5.562, 10.313, 10.552], [0.009, 10.687, 10.632], [0.03, 8.593, 1.22], [1.869, 7.96, 7.24], [13.309, 3.779, 12.552], [0.375, 7.13, 12.455], [9.796, 11.88, 1.4], [11.105, 0.388, 6.924], [1.883, 1.09, 11.634], [11.198, 9.733, 9.227], [3.175, 5.865, 10.335], [12.247, 6.656, 10.504], [11.102, 2.992, 12.49], [10.19, 6.49, 0.805], [4.415, 8.822, 13.993], [8.865, 1.139, 2.557], [5.242, 2.256, 10.443], [6.146, 7.054, 9.215], [12.243, 3.444, 2.063], [9.759, 6.465, 4.384], [8.819, 1.663, 9.897], [3.711, 0.76, 13.078], [4.475, 12.504, 4.602]]}}, "run_times": ["melt and quench on a learned NEP in LAMMPS, and an anneal on PET-MAD-S 1.6, 6 runs (97 to 104 atoms): 671 to 757 s each on 4 vCPUs (Intel Xeon).", "r²SCAN+rVV10 relaxation in VASP, 6 runs (97 to 104 atoms): 1,001 to 2,641 s each on 16 vCPUs (AMD EPYC).", "r²SCAN response to a field in VASP, with no result: 106 s on 16 vCPUs (AMD EPYC).", "r²SCAN+rVV10 elastic constants in VASP, 6 runs (97 to 104 atoms): 689 to 1,802 s each on 16 vCPUs (AMD EPYC, Intel Xeon).", "HSE06 levels in VASP, 4 runs (97 to 104 atoms): 178 to 283 s each on 16 vCPUs (AMD EPYC).", "r²SCAN optical spectrum in VASP, 4 runs (97 to 104 atoms): 422 to 832 s each on 16 vCPUs (AMD EPYC, Intel Xeon).", "r²SCAN response to a field in VASP, 3 runs (97 to 103 atoms): 1,496 to 2,870 s each on 16 vCPUs (AMD EPYC, Intel Xeon).", "r²SCAN+rVV10 force constants in VASP, 2 runs (97 to 103 atoms): 757 to 1,055 s each on 16 vCPUs (AMD EPYC).", "r²SCAN+rVV10 force constants in VASP, with no result: 399 s on 16 vCPUs (AMD EPYC)."]}